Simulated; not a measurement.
{"material": "amorphous SiO₂/largely crystalline HfO₂ with an oxide layer of 75% Ta and 25% Al", "family": "dipole layers between amorphous silica and largely crystalline hafnia", "design": {"dopant": "Al", "codopant": "Ta", "share": 75}, "added_cations_1e14_per_cm2": {"Al": 1.81, "Ta": 5.44}, "method": "Learned potentials made this structure. NEP89 quenched the two films, and PET-MAD relaxed them, and then, with every mass set to 25 u, melted the middle of the stack at 5000 K, held it at 3200 K for 4.5 ps, cooled it to 1400 K in 9 ps and then to 100 K, and relaxed it. r²SCAN at 500 eV (PAW, Γ point, dipole correction) then relaxed it for up to 12 steps, towards 0.12 eV/Å. Atoms tagged 0 stayed where the potentials put them, and those tagged 2 moved as one body. The undoped stacks' and crystalline oxides' values were calculated beforehand in the DFT code, with the same PAW files. A threshold shift is the vacuum step of a blank, which is the same stack with a layer of HfO₂, less this stack's.", "check_against_measurements": "This method missed its check: for six elements, differences between mean shifts were 0.32 V off, where 0.25 was allowed and predicting no change gives 0.44. That supports a large change's direction, and not its size. The other quantities are unchecked. Measured with Al alone, in other stacks: +40 mV for each 10¹⁴/cm² (Suarez-Segovia et al., IEEE Electron Device Letters), and +0.12 V for 0.56 nm of its oxide (Zheng et al., IEEE Transactions on Electron Devices, 2022).", "limits": "There is no silicon channel, gate metal or fixed charge, and the layer was put at the interface by hand. The potentials have no explicit long-range electrostatics. PET-MAD's energies favour large dipoles more than r²SCAN's do, so it probably exaggerates differences between layers. The slab's free faces can set its gap. The melt's height is fixed by an assumed volume for each oxide, which the added thickness mostly repeats.", "note": "This is one small glass. Its step scatters from glass to glass by 0.6 to 1.2 V, depending on the layer, so only the mean of many is a prediction. A state's shares are as the DFT code divides it among the atoms, and another division would give other shares.", "zero_of_the_shifts": "The blank only adds HfO₂ to HfO₂, which should shift nothing, yet its vacuum step lies 0.26 ± 0.05 V from that of the stack with no layer, for an unknown cause. So the zero of these shifts is unsure by about that much, and those from the blank were mostly more negative than the measured ones.", "threshold_shift_of_all_cells_V": {"mean": 0.017, "standard_error": 0.079, "cells": 126, "mean_from_the_stack_with_no_layer": 0.278}, "r2SCAN": {"vacuum_step_hafnia_less_silica_eV": -2.226, "slab_gap_eV": 4.011, "highest_filled_state_shares": {"O": 0.96, "Si": 0.02, "Hf": 0.01, "Ta": 0.02, "Al": 0.0}, "lowest_empty_state_shares": {"O": 0.39, "Si": 0.0, "Hf": 0.6, "Ta": 0.0, "Al": 0.0}, "threshold_shift_V": 0.386, "largest_force_left_eV_per_angstrom": 0.104, "dopants": {"Al": {"effective_coordination_number": 3.98, "oxygen_bond_angstrom": 1.761, "share_of_its_oxygens_on_Si": 0.12, "share_of_its_oxygens_on_Hf": 1.0}, "Ta": {"effective_coordination_number": 4.74, "oxygen_bond_angstrom": 1.925, "share_of_its_oxygens_on_Si": 0.29, "share_of_its_oxygens_on_Hf": 0.42}}, "Si_O_Si_bridges": 43, "oxygens_on_one_Si": 10, "O_O_bonds": 0}, "structure_from_the_learned_potentials": {"cell_angstrom": [10.5, 10.5, 30.0], "elements": "O Si O Si O O Si Si O Si O Si O O O O Si O O O O Si Si O O O Si O O O O O Si O O O O Si O O O O Si O O Si Si Si O O O Si O O Si O O O O O O Si Si O O O O O Si Si Si Si O Hf O O Hf O O O Hf Hf O O O Hf O Hf O Hf O O Hf O O O O Hf O O O O O Hf Hf O O Hf Hf O O Hf Hf O Hf O O Hf O O O O O O O O Hf O Hf O Hf O O O O O O Hf O O O Hf Hf Hf O O O O O Ta O O O O Ta O Ta O O Ta Al Ta O Al O O O O Ta O", "tags": "00111000011111000101011110011001010101110110101111110011011000000000001111222222211212111121222212111111212122222222212111122221112212121111211111111111111111111111111111", "positions_angstrom": [[10.264, 2.8, 5.695], [2.263, 7.018, 7.24], [7.81, 6.13, 13.714], [9.152, 0.919, 10.687], [4.279, 8.781, 10.473], [3.798, 2.827, 8.484], [10.419, 5.594, 7.735], [8.931, 3.667, 6.204], [3.517, 6.931, 6.236], [5.213, 9.541, 11.56], [6.042, 2.253, 9.492], [4.493, 2.63, 9.898], [8.159, 2.519, 13.69], [6.045, 0.255, 10.938], [2.628, 7.058, 8.82], [5.298, 7.05, 8.06], [6.586, 6.3, 8.652], [0.153, 9.986, 14.239], [7.691, 7.498, 8.718], [8.838, 6.56, 11.077], [1.378, 5.684, 7.056], [1.169, 0.747, 14.055], [7.723, 9.558, 12.787], [9.287, 2.511, 10.277], [0.182, 0.403, 10.854], [4.754, 1.205, 6.543], [3.985, 2.627, 6.88], [8.172, 0.508, 9.414], [2.058, 0.654, 12.734], [5.816, 10.239, 8.514], [1.142, 0.468, 6.325], [6.457, 8.035, 16.083], [9.658, 3.0, 8.765], [5.808, 2.895, 14.914], [2.437, 2.69, 6.332], [5.149, 5.035, 12.719], [10.167, 6.987, 8.511], [8.966, 6.785, 12.73], [4.321, 4.041, 10.574], [8.416, 0.293, 11.976], [7.506, 3.908, 5.418], [1.718, 8.493, 10.822], [6.579, 0.719, 9.519], [3.308, 9.922, 7.635], [9.962, 4.288, 14.742], [5.055, 7.336, 6.473], [0.597, 9.491, 10.19], [9.055, 7.391, 9.664], [6.114, 5.867, 10.18], [0.317, 2.084, 13.83], [9.63, 8.792, 10.168], [4.863, 5.416, 11.17], [1.452, 8.335, 6.731], [1.031, 9.946, 8.732], [3.058, 7.703, 10.276], [3.697, 1.531, 10.79], [5.306, 8.948, 6.249], [3.604, 6.462, 11.157], [1.367, 7.39, 15.223], [5.923, 6.235, 5.607], [10.247, 4.506, 8.917], [1.723, 9.815, 7.31], [6.281, 4.722, 6.179], [6.855, 5.044, 7.668], [4.933, 3.802, 6.251], [8.547, 2.899, 7.587], [9.44, 5.187, 6.514], [0.447, 2.175, 8.18], [0.943, 2.064, 6.61], [4.836, 10.209, 7.208], [3.536, 1.192, 12.385], [9.524, 2.792, 14.446], [7.778, 2.737, 20.544], [0.632, 9.684, 19.012], [0.734, 6.561, 24.519], [0.729, 9.003, 24.581], [9.484, 2.615, 24.158], [2.48, 6.61, 22.56], [4.229, 6.56, 24.517], [2.481, 1.363, 22.576], [2.48, 7.856, 24.149], [4.388, 4.152, 19.262], [9.617, 5.454, 18.91], [9.48, 9.335, 22.767], [3.893, 2.526, 13.21], [5.983, 2.615, 24.158], [4.045, 0.262, 20.976], [6.035, 1.593, 20.361], [2.378, 0.331, 18.791], [2.583, 6.599, 20.467], [5.977, 6.614, 22.56], [3.106, 2.694, 18.591], [0.733, 5.198, 23.042], [2.481, 4.081, 22.761], [7.732, 9.003, 24.582], [0.731, 3.76, 24.577], [5.592, 0.117, 19.035], [9.481, 7.859, 24.151], [5.888, 5.585, 18.903], [2.53, 5.203, 19.018], [9.625, 0.603, 18.734], [4.299, 5.431, 20.928], [4.317, 2.775, 20.754], [9.405, 6.647, 20.486], [4.231, 10.45, 23.058], [0.715, 0.278, 20.864], [9.484, 6.611, 22.564], [0.759, 4.212, 18.35], [7.732, 10.451, 23.061], [5.982, 4.085, 22.763], [7.732, 1.318, 24.535], [2.482, 2.613, 24.159], [0.731, 10.45, 23.059], [9.485, 4.081, 22.759], [7.734, 5.197, 23.04], [0.734, 1.316, 24.535], [4.229, 9.001, 24.579], [9.525, 1.793, 20.432], [4.232, 1.315, 24.534], [2.562, 4.887, 14.167], [7.691, 7.883, 21.03], [9.276, 3.066, 18.473], [0.789, 2.868, 20.246], [5.982, 9.339, 22.771], [7.735, 3.76, 24.573], [5.982, 1.367, 22.576], [5.98, 7.857, 24.149], [3.51, 3.271, 15.964], [7.117, 1.46, 15.077], [7.24, 0.334, 16.789], [4.231, 5.197, 23.042], [2.48, 9.336, 22.768], [7.729, 5.403, 20.746], [9.482, 1.362, 22.578], [1.987, 8.28, 19.554], [7.729, 6.563, 24.513], [4.335, 7.907, 20.517], [2.5, 1.698, 20.417], [0.742, 5.868, 20.957], [9.616, 8.484, 19.61], [4.23, 3.758, 24.575], [7.681, 4.361, 18.828], [3.854, 9.476, 19.364], [6.048, 6.861, 20.445], [0.983, 5.152, 16.651], [7.144, 10.265, 14.105], [4.264, 8.748, 17.61], [7.799, 0.188, 20.813], [6.462, 8.678, 12.159], [0.954, 5.514, 14.77], [6.043, 3.015, 18.782], [8.848, 8.403, 13.035], [9.074, 1.958, 15.854], [0.329, 9.365, 17.059], [3.036, 1.727, 16.786], [6.847, 8.489, 18.734], [5.991, 9.499, 17.248], [2.058, 0.82, 15.408], [5.468, 5.518, 15.254], [7.148, 6.331, 15.539], [9.823, 1.778, 17.404], [4.488, 4.07, 14.279], [4.385, 10.323, 12.712], [7.977, 9.191, 19.896], [7.664, 5.15, 16.908], [9.014, 7.43, 15.738], [10.436, 6.349, 13.26], [4.568, 0.678, 16.67], [10.446, 8.533, 15.453], [0.961, 2.392, 17.308]]}, "structure_after_r2SCAN": {"cell_angstrom": [10.5, 10.5, 30.0], "elements": "O Si O Si O O Si Si O Si O Si O O O O Si O O O O Si Si O O O Si O O O O O Si O O O O Si O O O O Si O O Si Si Si O O O Si O O Si O O O O O O Si Si O O O O O Si Si Si Si O Hf O O Hf O O O Hf Hf O O O Hf O Hf O Hf O O Hf O O O O Hf O O O O O Hf Hf O O Hf Hf O O Hf Hf O Hf O O Hf O O O O O O O O Hf O Hf O Hf O O O O O O Hf O O O Hf Hf Hf O O O O O Ta O O O O Ta O Ta O O Ta Al Ta O Al O O O O Ta O", "tags": "00111000011111000101011110011001010101110110101111110011011000000000001111222222211212111121222212111111212122222222212111122221112212121111211111111111111111111111111111", "positions_angstrom": [[10.264, 2.8, 5.695], [2.263, 7.018, 7.24], [7.897, 6.267, 13.682], [9.186, 0.938, 10.65], [4.301, 8.794, 10.505], [3.798, 2.827, 8.484], [10.419, 5.594, 7.735], [8.931, 3.667, 6.204], [3.517, 6.931, 6.236], [5.259, 9.567, 11.562], [6.081, 2.26, 9.454], [4.54, 2.644, 9.874], [8.314, 2.78, 13.533], [6.098, 0.261, 10.915], [2.628, 7.058, 8.82], [5.298, 7.05, 8.06], [6.586, 6.3, 8.652], [0.114, 10.314, 14.226], [7.691, 7.498, 8.718], [8.841, 6.606, 11.056], [1.378, 5.684, 7.056], [1.215, 0.994, 13.998], [7.776, 9.638, 12.759], [9.297, 2.526, 10.275], [0.212, 0.417, 10.857], [4.754, 1.205, 6.543], [3.985, 2.627, 6.88], [8.208, 0.508, 9.38], [2.155, 0.722, 12.743], [5.816, 10.239, 8.514], [1.142, 0.468, 6.325], [6.489, 8.291, 15.996], [9.658, 3.0, 8.765], [5.945, 3.057, 14.879], [2.437, 2.69, 6.332], [5.25, 5.106, 12.676], [10.167, 6.987, 8.511], [9.036, 6.896, 12.672], [4.373, 4.049, 10.568], [8.439, 0.38, 11.952], [7.506, 3.908, 5.418], [1.739, 8.505, 10.821], [6.612, 0.725, 9.487], [3.308, 9.922, 7.635], [10.108, 4.507, 14.748], [5.055, 7.336, 6.473], [0.614, 9.5, 10.192], [9.06, 7.419, 9.639], [6.147, 5.885, 10.176], [0.463, 2.367, 13.642], [9.642, 8.816, 10.152], [4.896, 5.438, 11.136], [1.452, 8.335, 6.731], [1.031, 9.946, 8.732], [3.077, 7.716, 10.268], [3.772, 1.553, 10.797], [5.306, 8.948, 6.249], [3.627, 6.463, 11.127], [1.409, 7.679, 15.008], [5.923, 6.235, 5.607], [10.247, 4.506, 8.917], [1.723, 9.815, 7.31], [6.281, 4.722, 6.179], [6.855, 5.044, 7.668], [4.933, 3.802, 6.251], [8.547, 2.899, 7.587], [9.44, 5.187, 6.514], [0.447, 2.175, 8.18], [0.943, 2.064, 6.61], [4.836, 10.209, 7.208], [3.636, 1.254, 12.393], [9.674, 3.046, 14.304], [7.871, 3.202, 20.424], [0.72, 10.111, 18.884], [0.838, 7.081, 24.402], [0.833, 9.522, 24.464], [9.588, 3.134, 24.041], [2.584, 7.13, 22.444], [4.333, 7.08, 24.401], [2.585, 1.882, 22.46], [2.584, 8.376, 24.033], [4.471, 4.61, 19.151], [9.72, 5.863, 18.826], [9.584, 9.855, 22.65], [3.997, 2.594, 13.22], [6.087, 3.134, 24.041], [4.14, 0.762, 20.851], [6.107, 2.036, 20.232], [2.459, 0.785, 18.65], [2.687, 7.073, 20.353], [6.081, 7.134, 22.443], [3.168, 3.145, 18.507], [0.837, 5.717, 22.925], [2.585, 4.6, 22.644], [7.836, 9.523, 24.466], [0.835, 4.279, 24.46], [5.747, 0.481, 18.972], [9.585, 8.378, 24.034], [6.003, 6.013, 18.803], [2.618, 5.659, 18.926], [9.707, 1.009, 18.602], [4.405, 5.917, 20.806], [4.4, 3.261, 20.654], [9.504, 7.103, 20.369], [4.335, 10.969, 22.942], [0.819, 0.764, 20.746], [9.588, 7.13, 22.447], [0.86, 4.626, 18.251], [7.836, 10.97, 22.944], [6.086, 4.605, 22.646], [7.836, 1.837, 24.418], [2.586, 3.132, 24.042], [0.835, 10.969, 22.942], [9.589, 4.6, 22.642], [7.838, 5.717, 22.923], [0.838, 1.835, 24.418], [4.333, 9.521, 24.462], [9.612, 2.234, 20.298], [4.336, 1.835, 24.417], [2.678, 5.085, 14.057], [7.78, 8.362, 20.941], [9.356, 3.47, 18.343], [0.867, 3.339, 20.146], [6.086, 9.859, 22.654], [7.839, 4.279, 24.456], [6.086, 1.886, 22.46], [6.084, 8.377, 24.033], [3.61, 3.531, 15.915], [7.295, 1.664, 14.888], [7.275, 0.655, 16.659], [4.335, 5.716, 22.925], [2.584, 9.855, 22.651], [7.824, 5.882, 20.653], [9.586, 1.881, 22.461], [2.092, 8.767, 19.497], [7.833, 7.082, 24.396], [4.445, 8.396, 20.442], [2.578, 2.176, 20.307], [0.844, 6.354, 20.853], [9.726, 8.946, 19.555], [4.334, 4.278, 24.458], [7.77, 4.767, 18.767], [3.948, 9.937, 19.263], [6.152, 7.341, 20.315], [1.13, 5.531, 16.556], [7.22, 10.384, 14.067], [4.4, 8.998, 17.626], [7.927, 0.661, 20.702], [6.52, 8.722, 12.178], [1.086, 5.758, 14.651], [6.112, 3.429, 18.686], [8.953, 8.521, 12.986], [9.232, 2.167, 15.691], [0.445, 9.579, 16.992], [3.055, 2.012, 16.763], [7.011, 8.859, 18.621], [6.08, 9.777, 17.143], [2.063, 1.131, 15.378], [5.546, 5.696, 15.186], [7.188, 6.574, 15.457], [9.901, 2.187, 17.281], [4.585, 4.195, 14.242], [4.476, 10.38, 12.728], [8.08, 9.65, 19.799], [7.766, 5.446, 16.821], [9.05, 7.718, 15.663], [10.524, 6.452, 13.125], [4.54, 0.907, 16.69], [10.492, 8.794, 15.371], [1.037, 2.781, 17.235]]}, "run_times": ["melt and quench of 2 cells with the learned potential PET-MAD, 64 runs (170 atoms): 2,696 to 5,265 s each on 4 vCPUs (AMD EPYC, Intel Xeon).", "r²SCAN relaxation, 128 runs (170 atoms): 122 to 1,030 s each on 16 vCPUs (AMD EPYC, Intel Xeon).", "HSE06 single point, 4 runs (170 atoms): 577 to 1,175 s each on 16 vCPUs (Intel Xeon)."]}